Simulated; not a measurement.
{"formula": "Ba2Mg4In3Ga", "space_group": "P-4m2", "property": "optical response and colour of a metal", "method": {"name": "r²SCAN", "program": "dft", "known_error": "In our tests on 21 metals, its reflectance near 633 nm missed the measured one by 4 percentage points in the median, but by 19 to 28 in copper, TiN and AuAl₂, and in an earlier test by 38 in VN."}, "notes": ["The spectrum is that of independent particles, without local fields or spin–orbit coupling. The free electrons' damping isn't calculated, but taken as 0.1 eV. The transitions between bands are smeared by 0.1 eV, and their lifetimes, which would smooth peaks and dips, are left out.", "A reflectance is a flat surface's at normal incidence, and the colour is that of its mirror reflection in daylight. They and ε are means over polarisations. The film is free-standing and has that mean ε, and the sunlight is AM1.5G. The sphere is far smaller than the wavelength, and a value for a range is a mean over photon energy. The dip is the lowest clear local minimum from 390 to 750 nm, and its place is only rough.", "The lowest plasmon is taken as the first energy at which ε₁ rises through zero with an ε₂ under 2, or under 5 if that zero is sharp. The strongest peak of energy loss can lie far higher. Over 8 eV ε₁ often grazes zero, so the plasmon can be many eV wide, and another zero could have counted. Its energy hasn't been tested against measurement."], "structure": {"cell": {"a": 4.872, "c": 12.26}, "sites": [["Ba", "2g", 0, 0.5, 0.2561], ["Mg", "1a", 0, 0, 0], ["Mg", "1b", 0.5, 0.5, 0], ["Mg", "2g", 0, 0.5, 0.6258], ["In", "1c", 0.5, 0.5, 0.5], ["In", "2g", 0, 0.5, 0.8632], ["Ga", "1d", 0, 0, 0.5]], "relaxed_in": "r²SCAN", "starting_structure": "a calculated one from the Alexandria database"}, "values": {"unscreened_plasma_energy_of_free_electrons_eV": 4.5, "least_unscreened_plasma_energy_over_polarisations_eV": 3.9, "polarisation_of_plasmon_and_onset": "across c", "lowest_plasmon_eV": 10.27, "interband_onset_eV": null, "reflectance_percent": {"450 nm": 51, "550 nm": 47, "633 nm": 51, "650 nm": 51}, "permittivity_at_633_nm": {"ε1": -2.0, "ε2": 14}, "dip_in_reflectance": {"wavelength_nm": 740, "reflectance_percent": 46}, "interband_ε2": {"0.5 eV": 53, "0.75 eV": 40, "1 eV": 24, "1.25 eV": 12, "1.5 eV": 9.0, "2 eV": 13, "3 eV": 13, "5 eV": 3.3}, "plasmonic_quality_−ε1/ε2_at_633_nm": 0.14, "colour_CIELAB": {"L*": 75, "a*": 3, "b*": -4, "C*": 5}, "sunlight_absorbed_by_an_opaque_piece_percent": 39, "daylight_through_a_10_nm_film_percent": 32, "width_of_hyperbolic_range_eV": 0.0, "absorption_of_a_small_sphere_in_water_um2_per_um3": {"400 to 700 nm": 18, "700 to 1350 nm": 8.8}, "mean_interband_ε2_from_800_to_2500_nm": 26}, "ground_state": {"method": "r²SCAN", "program": "dft", "energy_above_hull_meV_per_atom": 67, "magnetic_order": "none"}, "notes_on_the_results": {"notes": ["The free electrons' plasma energy is 4.50 eV (4.8 across c and 3.9 along c). The plasmon is given for light polarised across c, where the crystal conducts best. With the transitions between bands, the lowest plasmon lies at 10.27 eV, where that polarisation's ε₁ rises through zero and ε₂, with the free electrons' part, is 0.30.", "Up to 8 eV, the mean ε₂ of the transitions between bands has a local peak of 15 at 2.4 eV. For light polarised across c, the ε₂ of the transitions between bands is already over 1 at 0.3 eV, the lowest energy that is looked at, so no onset is given. A clear window, in which it stays under 1 just above the plasmon, is looked for only where the plasmon lies under 5 eV.", "At 633 nm, by axis, ε is −3.8 + 14i across c and 1.5 + 13i along c. Depending on the polarisation, it reflects 54% across c and 45% along c, a contrast of 9 points.", "Between 0.5 and 5 eV, a small sphere of it in water absorbs with its most prominent peak at 1.58 eV, where its cross-section for each volume is 17 μm² per μm³ and ε is −1.3 + 8.1i for the polarisation that absorbs most. By 5 eV that cross-section has risen further, to 156. The sphere's plasmon needs ε₁ near −3.5 and a small ε₂.", "From 1.63 eV to 2.82 eV, ε₁ is negative for one polarisation and positive for another. But to count as hyperbolic it has to be larger in size than ε₂ in both, and no such range is 0.05 eV wide. Within that stretch it comes nearest at 1.85 eV, where ε is −2.8 + 15i across c and 2.3 + 13i along c."]}, "run_times": {"this_property": ["r²SCAN single point with independent-particle optics (10 atoms, 196 k-points, 98-point k-mesh for the optics, 147 bands, k·p interpolation between the k-points): 95 s on 4 vCPUs (Intel Xeon)."]}}